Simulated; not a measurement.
{"formula": "Ba2SrMg2", "space_group": "Cmmm", "property": "electric field gradients and quadrupole couplings", "method": {"name": "r²SCAN", "program": "dft", "known_error": "In our tests on 74 crystals, 83 quadrupole couplings of various elements lay typically 10% from the measured ones, and within 25% four times in five, though small ones can be far off."}, "notes": ["The gradients are for atoms at rest. Vzz is the tensor's principal value of largest size. A coupling is the size of eQVzz/h, for the isotope's tabulated quadrupole moment Q (Stone, IAEA, INDC(NDS)-0833, 2021)."], "caution": "Some of these results are doubtful; see the notes after them.", "structure": {"cell": {"a": 4.367, "b": 24.769, "c": 4.17}, "sites": [["Ba", "4i", 0, 0.1711, 0], ["Sr", "2a", 0, 0, 0], ["Mg", "4j", 0, 0.4195, 0.5]], "relaxed_in": "r²SCAN", "starting_structure": "a calculated one from the Alexandria database"}, "values": {"sites": {"Ba": {"Vzz_1e21_V_per_m2": 1.0, "asymmetry": 0.33, "isotope": "137Ba", "quadrupole_coupling_size_MHz": 5.7, "highest_NQR_line_MHz": 2.9}, "Sr": {"Vzz_1e21_V_per_m2": 1.46, "asymmetry": 0.42, "isotope": "87Sr", "quadrupole_coupling_size_MHz": 10.8, "highest_NQR_line_MHz": 1.77}, "Mg": {"Vzz_1e21_V_per_m2": 0.12, "asymmetry": 0.49, "Vzz_axis": "along b (towards a neighbouring Mg)", "isotope": "25Mg", "quadrupole_coupling_size_MHz": 0.569, "highest_NQR_line_MHz": 0.164}}}, "ground_state": {"method": "r²SCAN", "program": "dft", "energy_above_hull_meV_per_atom": 59, "magnetic_order": "none"}, "notes_on_the_results": {"notes": ["At Mg, a coarser mesh of k-points changes the gradient by 5%.", "At Ba and Sr, a coarser mesh of k-points may change the gradient by up to a quarter, or by 0.04 × 10²¹ V/m² where it is small."]}, "run_times": {"this_property": ["r²SCAN single point with electric field gradients (5 atoms, 1,760 k-points): 12 s on 16 vCPUs (AMD EPYC).", "r²SCAN single point with electric field gradients (5 atoms, 810 k-points): 19 s on 4 vCPUs (AMD EPYC).", "Together these used 4.5 vCPU-minutes."]}}